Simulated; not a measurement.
{"property": "capture of carriers at a defect's level", "host": "zinc-blende ZnTe", "formula": "ZnTe", "space_group": "F-43m", "defect": "Fe on a site of Zn", "symbol": "Fe_Zn", "level": "(0/-1)", "series": ["Capture at the levels of Fe_Zn in zinc-blende ZnTe", "Capture at the (0/-1) level of Fe_Zn in zinc-blende ZnTe, alone and with a neighbouring defect", "Capture at the (0/-1) level of defects on a site of Zn in zinc-blende ZnTe", "Capture at the (0/-1) level of Fe on a cation's site, in several hosts"], "method": "Every value is calculated by DFT, and not measured, in our plane-wave PAW DFT code. Each is under its method's name: the screened hybrid HSE06; DD-r²SCAN, which is r²SCAN with a share of 1/ε∞ = 0.127 of unscreened exact exchange; the middle-range hybrid HISS; or plain r²SCAN, whose gap is too narrow. The cell has 216 sites, on r²SCAN's lattice, with one mean-value k-point and smooth cutoffs centred on 390 eV (HSE06 and HISS) and 540 eV (DD-r²SCAN and r²SCAN). The defect's runs and the band edges take large frozen cores for Te. Each charge's start came from a search of many sites, shapes and spins in r²SCAN and HSE06. HSE06 relaxed those starts. To find two states that a downhill path joins, one charge's structure is then given the other charge and relaxed. Each method relaxed both states at those spins, and followed each along the line through the minima, with closed shells kept unpolarised. Lower electronic states were searched for at both minima's structures, and not at the other points. The points take a looser SCF tolerance than the default, which moved a test's energy by under 0.2 meV. Where the carrier leaves its orbital on the defect, the difference of the two curves is extended as a straight line. Levels have Kumagai and Oba's correction (Phys. Rev. B 89, 195205), and count from that method's own band edges. The ions beyond the cell are added, as a second vibration that a point charge displaces, to the relaxation energies, Huang–Rhys factors, light, barriers and cross-sections. Cross-sections follow Alkauskas, Yan and Van de Walle (Phys. Rev. B 90, 075202), on each method's anharmonic curves. All take HSE06's electron–phonon coupling with the bands within 26 meV of the edge, uncorrected for the cell's charge, and a point charge's Sommerfeld factor at HSE06's harmonic mean mass. That analysis is by our own code. There is no spin–orbit coupling, dispersion term, vibrational entropy or narrowing of the gap by vibrations.", "lab_check": {"result": "This kind missed most of the marks that were set before it was compared with measurements. Only its levels passed. The figures are HSE06's, mostly for Si, Ge and GaN, and no gate oxide or silicon nitride was checked.", "levels": "Passed in HSE06 and DD-r²SCAN, and missed in the other two. 55 of 57 were found, and missed by 0.13 eV on average (10% of the gap), and by up to 0.67. DD-r²SCAN's missed by 0.13, HISS's by 0.18 and r²SCAN's by 0.28. Differences within a host missed by 0.14 eV, which is 90% of their mean size, though those over 0.2 eV had the right sign in 93% of pairs. The only three in oxides (Ga₂O₃ and ZnO) were all about 0.4 eV too shallow (34 to 71% of their depth). HSE06's gaps of GaN and AlN are 8% too narrow, and the other hybrids' 5 to 16% too wide. Oxides' gaps may be further off.", "relaxation_energies": "Missed. 20 were too large by 0.17 eV on average (53% of the measured mean), as an offset and not a factor, and the other hybrids' were larger still. In GaN about 0.07 eV of that comes from how the measured ones are defined. Changes within a host were good to 28%, and those over 0.1 eV had the right sign in 96% of pairs. Ten phonon energies were 37% too low, largely as they leave out the ions beyond the cell.", "light": "Missed. All 16 energies were too low, by 0.45 eV on average (17%; DD-r²SCAN's missed by 12% and HISS's by 11%) and by up to 1.3 in ZnO, though changes over 0.2 eV within a host all had the right sign. Ten widths in GaN were within 11% on average, but their order was unreliable.", "cross_sections": "Missed badly. 30 of 44 got a value. The 16 that release under three times their relaxation energy were off by a median factor of 10, and by up to 10⁵. The other 14 were off by a median factor of about 6,000, and by up to 10¹⁰ or more, nearly all too low, as were all 7 at attractive centres.", "barriers": "Missed. The cross-sections' own had a value for only 11, which missed by 0.02 eV on average, or as much as their size. Of the 16 classical barriers on the curves, 8 were under 0.1 eV, and the rest were 0.12 to 2.3 eV. So a high barrier or a small cross-section here doesn't show that the real capture is slow."}, "known_error": "A random sample, of 69 levels of 25 defects, was repeated in HSE06 in a cell about twice as large, at one k-point. In gaps over 2 eV the levels moved by 0.3% of the gap on average, the relaxation energies by 1.5% of their mean and the barriers by 5% of theirs. In narrower gaps those were 1.3%, 7% and 27%, the last mostly in a few cases. Cross-sections typically moved under twofold, but at worst by over 10⁵ (in Ge). By the later, fuller set of those repeats, about one in nine distances between the minima, and one in seven Huang–Rhys factors, moved by 10% or more. Searching 26 crossings in all coordinates changed their barriers by about 20% of their mean, and lowered 5 by over 0.1 eV. In a small cell, VASP's HSE06 repeated 172 sums of the two relaxation energies to 0.3% of their mean in the wider gaps, and to 0.5% in the narrower. In one more it ended in another electronic state, and was 55% higher. A barrier that rests on an extended curve is rough. Searching 47 defects again, with three times the random moves, found a state that was over 0.1 eV lower at 5 of their 154 stable charges (3%), all in oxides.", "definitions": "Q is the mass-weighted distance along the straight line from the higher charge's minimum (x = 0) to the lower's (x = 1). A charge's relaxation energy is its energy at the other's structure above its own minimum. Its phonon energy is from the cell's curvature along Q about that minimum, and its Huang–Rhys factor counts the phonons in its relaxation. A barrier on the curves is the least classical energy at which the two states meet, with the carrier at its band's edge. Tunnelling or a crossing off the line can make a real activation energy far lower, and a repulsive centre's field adds to it. Marcus's is (released − λ)²/4λ, for the mean relaxation energy λ, where the two are within twofold. A capture is inverted if it releases more than the final charge's relaxation energy. Light's energies are vertical ones, between the level and that band's edge. They're given where they lie in the gap and both charges keep the carrier on the defect, and don't show that it glows. A width is at half height, for a Gaussian. It takes one vibration along the line for all those in the cell, and so is narrower than they would give wherever soft and stiff ones both take part. A cross-section is for direct capture by many phonons alone, into one final structure, and is the coefficient over √(3kT/m), with the density-of-states mass. It leaves out capture through excited or hydrogen-like states, other vibrations, Auger capture and light, so a real one can be far larger. The carrier is taken to be in its band, though many oxides trap holes by themselves. A host's atom between the sites, with an empty site beside it, has sometimes just swung aside by about 1 Å, with its bonds whole. A small v is a vacancy.", "band_gap_eV": {"HSE06": 2.24, "DD-r²SCAN": 2.49, "HISS": 2.63, "r²SCAN": 1.8}, "level_above_valence_band_eV": {"HSE06": 1.82, "DD-r²SCAN": 1.85, "HISS": 2.04, "r²SCAN": 1.3}, "distance_between_the_minima_u½Å": {"HSE06": 1.91, "DD-r²SCAN": 1.91, "HISS": 1.85, "r²SCAN": 1.83}, "longest_move_of_an_atom_Å": {"HSE06": 0.05, "DD-r²SCAN": 0.05, "HISS": 0.05, "r²SCAN": 0.05}, "part_of_each_relaxation_energy_from_ions_beyond_the_cell_eV": 0.04, "states": [{"charge": 0, "net_spin_μB": 4, "structure_in_HSE06": "One Fe lies on a 4-fold site of Zn, with 4 Te at 2.67 Å.", "relaxation_energy_eV": {"HSE06": 0.14, "DD-r²SCAN": 0.14, "HISS": 0.14, "r²SCAN": 0.13}, "phonon_energy_meV": {"HSE06": 15, "DD-r²SCAN": 15, "HISS": 16, "r²SCAN": 15}, "Huang_Rhys_factor": {"HSE06": 8.3, "DD-r²SCAN": 8.2, "HISS": 8.0, "r²SCAN": 7.5}}, {"charge": -1, "net_spin_μB": 3, "structure_in_HSE06": "One Fe lies on a 4-fold site of Zn, with 4 Te at 2.63 Å.", "relaxation_energy_eV": {"HSE06": 0.14, "DD-r²SCAN": 0.14, "HISS": 0.14, "r²SCAN": 0.13}, "phonon_energy_meV": {"HSE06": 16, "DD-r²SCAN": 16, "HISS": 16, "r²SCAN": 15}, "Huang_Rhys_factor": {"HSE06": 8.1, "DD-r²SCAN": 8.1, "HISS": 8.1, "r²SCAN": 7.2}}], "electron_capture": {"reaction": "Fe_Zn(0) + e⁻ → Fe_Zn(-1)", "centre": "neutral", "energy_released_eV": {"HSE06": 0.42, "DD-r²SCAN": 0.64, "HISS": 0.59, "r²SCAN": 0.5}, "Marcus's_barrier_eV": {"HSE06": 0.14, "DD-r²SCAN": 0.45, "HISS": 0.35, "r²SCAN": 0.27}, "emitted_light_eV": {"HSE06": 0.28, "DD-r²SCAN": 0.5, "HISS": 0.45, "r²SCAN": 0.37}, "its_width_at_0_K_eV": {"HSE06": 0.12, "DD-r²SCAN": 0.12, "HISS": 0.12, "r²SCAN": 0.11}, "absorbed_light_that_frees_the_carrier_eV": {"HSE06": 0.56, "DD-r²SCAN": 0.78, "HISS": 0.73, "r²SCAN": 0.62}, "doubts_on_the_cross_section": "In HSE06 the capture releases over three times its relaxation energy, where one vibration gives far too little, and other routes usually take over. The coupling along the line is very weak, as it is where symmetry forbids it, so other vibrations, or a band just past the edge, may carry the capture. The coupling is that of one of several orbitals of nearly the same energy, so the carrier's own may differ. With the coupling at Fe_Zn(0) instead, HSE06 gives 1.1e-19 cm².", "direct_multiphonon_cross_section_at_300_K_cm²": {"HSE06": 4.7e-22, "DD-r²SCAN": "under 1e-24", "HISS": 1.2e-24, "r²SCAN": 1.2e-23}, "in_HSE06": {"coupling_eV_per_u½Å": 0.0, "coupling_taken_at": "Fe_Zn(-1)", "Sommerfeld_factor_at_300_K": 1.0, "coefficient_at_300_K_cm³_per_s": 1.6e-14, "cross_section_cm²": {"150 K": 4.5e-23, "450 K": 1.4e-21}, "its_activation_energy_near_300_K_eV": 0.08}}, "hole_capture": {"reaction": "Fe_Zn(-1) + h⁺ → Fe_Zn(0)", "centre": "attractive", "energy_released_eV": {"HSE06": 1.82, "DD-r²SCAN": 1.85, "HISS": 2.04, "r²SCAN": 1.3}, "barrier_on_the_curves_eV": {"HSE06": "over 2.5", "DD-r²SCAN": "over 2.5", "HISS": "over 2.5", "r²SCAN": "over 2.5"}, "Marcus's_barrier_eV": {"HSE06": "over 2.5", "DD-r²SCAN": "over 2.5", "HISS": "over 2.5", "r²SCAN": "over 2.5"}, "emitted_light_eV": {"HSE06": 1.68, "DD-r²SCAN": 1.71, "HISS": 1.9, "r²SCAN": 1.18}, "its_width_at_0_K_eV": {"HSE06": 0.12, "DD-r²SCAN": 0.12, "HISS": 0.12, "r²SCAN": 0.11}, "absorbed_light_that_frees_the_carrier_eV": {"HSE06": 1.96, "DD-r²SCAN": 1.99, "HISS": 2.18, "r²SCAN": 1.43}, "doubts_on_the_cross_section": "In HSE06 the capture releases over three times its relaxation energy, where one vibration gives far too little, and other routes usually take over. The coupling along the line is very weak, as it is where symmetry forbids it, so other vibrations, or a band just past the edge, may carry the capture. An attractive centre often captures much faster through its hydrogen-like states.", "direct_multiphonon_cross_section_at_300_K_cm²": {"HSE06": "under 1e-24", "DD-r²SCAN": "under 1e-24", "HISS": "under 1e-24", "r²SCAN": "under 1e-24"}, "in_HSE06": {"coupling_eV_per_u½Å": 0.0, "coupling_taken_at": "Fe_Zn(0)", "Sommerfeld_factor_at_300_K": 7.5}}, "agreement_between_methods": {"the_level_lies": {"in the gap's upper half": "HSE06, DD-r²SCAN, HISS and r²SCAN"}, "the_lower_barrier_on_the_curves_is": {"the electron's": "HSE06, DD-r²SCAN, HISS and r²SCAN"}, "the_electron's_capture_is": {"inverted": "HSE06, DD-r²SCAN, HISS and r²SCAN"}, "the_hole's_capture_is": {"inverted": "HSE06, DD-r²SCAN, HISS and r²SCAN"}, "range_of_λ_among_the_hybrids_as_percent_of_its_mean": 2}, "atoms_in_HSE06": {"orbital_that_takes_the_carrier": "By Löwdin's projections at x = 0.5 and one k-point, which can make like atoms differ, it has 91% on Fe1 (mostly d), and 0% on the half of the atoms that is furthest from the defect.", "bonds_and_near_distances_that_change_most_Å_from_0_to_-1": ["Te4–Fe1 2.668 → 2.626", "Te3–Fe1 2.667 → 2.626", "Zn1–Te2 2.653 → 2.612", "Zn2–Te1 2.653 → 2.612", "Te2–Fe1 2.667 → 2.626", "Te1–Fe1 2.666 → 2.626"], "columns": "atom | place at x = 0, in Å from the defect's middle | move to x = 1, in Å | moments at x = 0 and 1, in μB | Bader charges likewise", "nearest_atoms": ["Fe1 | 0.00 0.00 0.00 | 0.00 0.00 0.00 | 3.62 2.84 | 0.85 0.46", "Te1 | 1.55 1.54 1.53 | -0.03 -0.02 -0.02 | 0.06 0.03 | -0.69 -0.65", "Te2 | 1.55 -1.53 -1.54 | -0.03 0.02 0.02 | 0.06 0.03 | -0.69 -0.65", "Te3 | -1.55 -1.53 1.53 | 0.03 0.02 -0.02 | 0.06 0.03 | -0.69 -0.65", "Te4 | -1.55 1.54 -1.53 | 0.03 -0.02 0.02 | 0.06 0.03 | -0.69 -0.65", "Zn1 | 0.00 -3.06 -3.06 | 0.04 0.02 0.02 | 0.01 0.00 | 0.64 0.63", "Zn2 | 0.00 3.06 3.06 | 0.04 -0.02 -0.02 | 0.01 0.00 | 0.64 0.63", "Zn3 | 3.06 3.07 0.00 | -0.03 -0.03 0.04 | 0.01 0.00 | 0.64 0.63", "Zn4 | -3.07 0.00 3.06 | 0.03 -0.04 -0.03 | 0.01 0.00 | 0.64 0.63", "Zn5 | 3.06 0.00 -3.07 | -0.03 -0.04 0.03 | 0.01 0.00 | 0.64 0.63"]}, "curves_in_HSE06": {"columns": "x | Q in u½Å | the cell's energy in eV above its own minimum, of Fe_Zn(0) | of Fe_Zn(-1). Brackets mark a point that the curve leaves out, as one charge's electrons are changing their state there or before it, and a dash one that wasn't obtained.", "points": ["-5.42 | -10.36 | 2.578 | 3.631", "-3.88 | -7.42 | 1.382 | 2.201", "-2.48 | -4.73 | 0.586 | 1.165", "-1.16 | -2.22 | 0.134 | 0.469", "0.00 | 0.00 | 0.000 | 0.104", "0.25 | 0.48 | 0.006 | 0.059", "0.50 | 0.96 | 0.026 | 0.026", "0.75 | 1.43 | 0.058 | 0.007", "1.00 | 1.91 | 0.105 | 0.000", "2.15 | 4.12 | 0.500 | 0.146", "3.33 | 6.35 | 1.227 | 0.611", "4.48 | 8.56 | 2.289 | 1.411", "5.67 | 10.83 | 3.759 | 2.611"]}, "host_crystal": {"primitive_cell_Å": ["3.0570 -3.0570 0.0000", "-3.0570 0.0000 -3.0570", "3.0570 3.0570 0.0000"], "supercell_matrix": [[-3, -6, -3], [-3, 0, 3], [-3, 0, -3]], "nearest_image_Å": 18.3, "means_over_directions_in_r²SCAN": {"optical_permittivity": 7.84, "static_permittivity": 10.5, "mean_longitudinal_optical_phonon_meV": 25}, "masses_of_one_band_and_valley_in_HSE06": {"electron": {"density_of_states": 0.12, "harmonic_mean": 0.12}, "hole": {"density_of_states": 0.73, "harmonic_mean": 0.23}}}, "run_times": ["HSE06 relaxation and search for lower electronic states in our DFT code, 3 runs (216 atoms): 71 to 154 s each on one H100.", "HSE06 in our DFT code: both charges' relaxations, the points of both curves, and the searches for lower electronic states (216 atoms): 835 s on one H100.", "HSE06 relaxation of the perfect supercell, and band edges in the primitive cell, in our DFT code (216 atoms): 14 s on one H100.", "HSE06 electron–phonon couplings with the band edges in our DFT code (216 atoms): 744 s on one H100.", "DD-r²SCAN in our DFT code: both charges' relaxations, the points of both curves, and the searches for lower electronic states (216 atoms): 1,273 s on one H100.", "DD-r²SCAN relaxation of the perfect supercell, and band edges in the primitive cell, in our DFT code (216 atoms): 34 s on one H100.", "HISS in our DFT code: both charges' relaxations, the points of both curves, and the searches for lower electronic states (216 atoms): 958 s on one H100.", "HISS relaxation of the perfect supercell, and band edges in the primitive cell, in our DFT code (216 atoms): 25 s on one H100.", "r²SCAN in our DFT code: both charges' relaxations, the points of both curves, and the searches for lower electronic states (216 atoms): 7,438 s on 32 vCPUs (Intel Xeon 6975P-C).", "r²SCAN relaxation of the perfect supercell, and band edges in the primitive cell, in our DFT code (216 atoms): 102 s on 32 vCPUs (AMD EPYC 9755)."]}